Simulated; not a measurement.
{"formula": "Cs2MgMnBr6", "space_group": "R-3m", "property": "band gap", "method": {"name": "HSE06, without phonons or spin–orbit coupling", "program": "dft"}, "notes": ["Whether the gap is direct is judged in the zone of the magnetic cell, which is twice as large as the crystal's primitive cell and folds its bands.", "Excitations within a partly filled d shell can absorb light far below this gap.", "The remaining notes are on the crystal's structure and ground state.", "r²SCAN+U+rVV10 can choose the wrong magnetic order, or give one to a crystal that really has none."], "structure": {"cell": {"a": 7.584, "c": 37.869}, "sites": [["Cs", "6c", 0, 0, 0.1255], ["Cs", "6c", 0, 0, 0.2916], ["Mg", "6c", 0, 0, 0.4139], ["Mn", "3a", 0, 0, 0], ["Mn", "3b", 0, 0, 0.5], ["Br", "18h", 0.162, 0.838, 0.4569], ["Br", "18h", 0.1663, 0.8337, 0.041]], "relaxed_in": "r²SCAN+U+rVV10 (U = 1.7 eV on Mn)", "starting_structure": "a calculated one from the Alexandria database"}, "values": {"band_gap_eV": 4.21, "gap_type": "direct", "least_direct_gap_eV": 4.21, "sizes_of_the_largest_moments_within_atomic_spheres_μB": {"Mn": 4.56}}, "ground_state": {"method": "r²SCAN+U+rVV10", "program": "dft", "energy_above_hull_meV_per_atom": 13, "band_gap_eV": 3.66, "magnetic_order": "antiferromagnetic"}, "notes_on_the_results": {"notes": ["The remaining notes are on the crystal's structure and ground state.", "The spins lie 7.6 Å or more apart and hardly couple, so they would be paramagnetic at all but the lowest temperatures."], "on_the_method": {"known_error": "We have no test on such salts of divalent manganese, and in our tests on ten ionic halides without moments, to which it gave 4 to 6 eV, HSE06 was 1.1 to 2.6 eV narrower than the measured band gap."}}, "run_times": {"this_property": ["HSE06 single point with band energies (40 atoms, 9 k-points, bands at 2 k-points, spin-polarised): 2.0 min on 32 vCPUs (Intel Xeon)."]}}